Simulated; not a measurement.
{"formula": "Ba4AuIn3", "space_group": "P4/mmm", "property": "electric field gradients and quadrupole couplings", "method": {"name": "r²SCAN", "program": "dft", "known_error": "These runs use the DFT code's usual PAW data, as the ground state did."}, "notes": ["The gradients are for atoms at rest. Vzz is the tensor's principal value of largest size. A coupling is the size of eQVzz/h, for the isotope's tabulated quadrupole moment Q (Stone, IAEA, INDC(NDS)-0833, 2021). A site's number counts its element's sites in the structure's order.", "Spin–orbit coupling is left out, which can move the gradients at and beside Au and In. In our tests it moved some heavy elements' by next to nothing, and Bi's in Bi₂Se₃ by over half.", "The gradients are those of the magnetic state, whose order, uneven filling of the orbitals or slight distortion can give a site a gradient or an asymmetry that the structure's symmetry forbids. Where it makes a site's atoms differ, the largest is given. An NQR line leaves out the hyperfine field of that order, which would split it."], "caution": "Some of these results are doubtful; see the notes after them.", "values": {"sites": {"Ba1": {"Vzz_1e21_V_per_m2": 1.31, "asymmetry": 0.0, "isotope": "137Ba", "quadrupole_coupling_size_MHz": 7.45, "highest_NQR_line_MHz": 3.73}, "Ba2": {"Vzz_1e21_V_per_m2": -0.85, "asymmetry": 0.0, "isotope": "137Ba", "quadrupole_coupling_size_MHz": 4.84, "highest_NQR_line_MHz": 2.42}, "Au": {"Vzz_1e21_V_per_m2": -8.35, "asymmetry": 0.0, "Vzz_axis": "along c", "isotope": "197Au", "quadrupole_coupling_size_MHz": 110, "highest_NQR_line_MHz": 55.2}, "In1": {"Vzz_1e21_V_per_m2": null}, "In2": {"Vzz_1e21_V_per_m2": -3.6, "asymmetry": 0.0, "isotope": "115In", "quadrupole_coupling_size_MHz": 67.1, "highest_NQR_line_MHz": 11.2}}}, "structure": {"cell": {"a": 4.166, "c": 17.037}, "sites": [["Ba", "2g", 0, 0, 0.1145], ["Ba", "2g", 0, 0, 0.3722], ["Au", "1c", 0.5, 0.5, 0], ["In", "1d", 0.5, 0.5, 0.5], ["In", "2h", 0.5, 0.5, 0.2454]], "relaxed_in": "r²SCAN", "starting_structure": "a calculated one from the Alexandria database"}, "ground_state": {"method": "r²SCAN", "program": "dft", "energy_above_hull_meV_per_atom": 62, "magnetic_order": "antiferromagnetic", "kind_of_order_is_decided_in_this_method": false}, "notes_on_the_results": {"notes": ["In 10²¹ V/m², Vzz comes out as +0.39 (asymmetry 0.00) at In1. That isn't given as a value, since it changes much with the k-points.", "At Au, a coarser mesh of k-points changes the gradient by 6%.", "The gradient at Au is less sure than the known error says. Those of linear gold(I) were 11 to 38% too small, and those of square-planar gold(III) up to 1.9 mm/s off, most of all where the measured one is near zero.", "At Ba1, Ba2 and In2, a coarser mesh of k-points may change the gradient by up to a quarter, or by 0.04 × 10²¹ V/m² where it is small.", "The remaining notes are on the crystal's structure and ground state.", "The magnetic order is undecided, since the lowest states are too close to rank with confidence. Only some starts reach its moments, and DFT often gives such a metal moments that the real one lacks, so this one's may not be real."]}, "run_times": {"this_property": ["r²SCAN single point with electric field gradients (16 atoms, 324 k-points, spin-polarised): 46 s on 16 vCPUs (Intel Xeon).", "r²SCAN single point with electric field gradients on a coarser k-mesh as a check (16 atoms, 144 k-points, spin-polarised): 5.3 min on 4 vCPUs (Intel Xeon).", "Together these used 33 vCPU-minutes."]}}